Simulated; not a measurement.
{"what": "Modifying a surface, as before an etch: added O, on bare Ag(100)", "coverage": "32 O atoms in the cell, which is 24.1 per nm², or 2 for each (1×1) cell of the unreconstructed face", "series": "The coverage changes, through 1, 4, 8, 12, 16, 24 and 32 in the cell.", "method": "Plane-wave PAW DFT in our DFT code, with a smooth cutoff centred on 570 eV, a Γ-centred 3×3 mesh, a dipole correction, and Gaussian smearing of 0.2 eV, extrapolated to zero. Slabs and gases were relaxed in r²SCAN+rVV10. RPBE and rev-vdW-DF2 are single points on the r²SCAN+rVV10 structures and lattice, and of those only rev-vdW-DF2 has dispersion. The cell keeps the untreated lattice, so a modified layer can be strained. Energies have no zero-point, thermal or spin–orbit terms, and none is a barrier. Each slab's energy had a search for lower electronic states, spin-polarised ones included. Each gas is the lowest of a few shapes, in each functional's own lowest spin, which needn't be the measured ground state.", "starting_surface": "Ag₈₀, over 132.9 Å². The slab was cut from the bulk crystal, with 5 atomic layers. The lowest 2 are held at the bulk's places.", "search": "Basin hopping with short anneals, on the learned potentials PET-MAD-XS and PET-MAD-S (1.6), which have no spin, tried 25,964 structures, with the added atoms on the surface, in its bonds and beneath it. From the lowest, 200 more were tried on another learned potential. The lowest structures on like materials were also tried here, first on a learned potential. The surface's own atoms could move, but none was added or lost. A structure didn't count if a molecule had come off, if two like added atoms had bonded, if one lay among the held atoms, or if it stood over 6 Å above the starting top. DFT calculated 20 of them and relaxed 6, with PET-MAD-S choosing the optimiser's steps. DFT ranked them without spin, apart from the few that had a search for lower states. The lowest in this cell needn't be the real surface's form, nor one that it can reach.", "known_errors": "This kind's check against measurements passed for structures, and missed for energies and levels. In r²SCAN+rVV10, 25 bond lengths of adatoms on metals, Si and Ge were off by a mean 1.3% (0.03 Å), and the commonest site was right in all 30 layers, though for I on Ni(100) the lowest structure was a rebuilt one, and not the measured overlayer. It overbound H, O, Cl and I on metals by a mean 12% of the bond to the free atom (0.41 eV in 14 cases, against a mark of 8%), and by 28% in the four with a halogen. On those 14, rev-vdW-DF2 erred by 12% and RPBE by 5%. They take the lowest calculated coverage, which can be below the measured one. In r²SCAN+rVV10, eight changes of a work function, ionisation energy or electron affinity were off by a mean 38% (0.51 eV, against a mark of 25%), and 11 of 12 measured signs were right. The largest error was 87% (2.6 eV), for O on diamond, where the search found a rebuilt layer that the real surface needn't have. Against nine measured enthalpies of reactions among main-group gases, the bare electronic energies were off by a mean 2% (0.16 eV) in r²SCAN+rVV10, 8% in RPBE, 5% in rev-vdW-DF2 and 2% in HSE06. Against four of tungsten's fluorides, which also lack spin–orbit coupling, r²SCAN+rVV10 overbound by a mean 7% (0.9 eV). Removal energies haven't been checked against measurements, and aren't etch rates. They can jump by several eV between coverages, with how well the hole heals. Of about 1,600 whose remaining atoms another calculation also reached, a fifth were over 10% lower with the rest in its lowest known form. RPBE's removal energies can be far below the others'. In one test each on Si, TiN and HfO₂, relaxing the slabs in RPBE at its own volume raised them by 1, 5 and 19% (up to 0.65 eV), which closed under a fifth of that difference. A second search, twice as hard and from another seed, ended over 0.05 eV a cell above or below the first in 3 of 78 plain overlayers, and in 33 of 76 rebuilt layers. Those 33 differed by a median 3% of the mean reaction energy (0.04 eV), and four by over 10%. On the same structures and one k-point, VASP differed from our DFT code by a mean 0.7% in both 173 reaction energies (0.01 eV) and 100 removal energies (0.03 eV). Lower structures can still have been missed. A rebuilt layer's shift of levels depends on the structure that its search ended in, which all the methods share. In 76 such layers a second search moved it by a mean 22% (0.24 eV) in r²SCAN+rVV10, and by up to 2 eV, with a change of sign. It moved 78 plain overlayers' shifts by a mean 4%, and seven of those by 0.05 to 0.5 eV.", "doubts": ["Some of these results are doubtful; see the notes after them."], "lowest_structure_in_r²SCAN+rVV10": "Back bonds broken in the cell: 116. Added atoms that lie beneath a neighbour: 28. Atoms other than H, N, O, S and halogens that lie over 1.2 Å from the starting places that they best match: 40 Ag (up to 3.3 Å; 32 lifted by over 1.5 Å, and at most 2.9). With so many moved, another matching of the atoms could give far fewer broken and new bonds. New bonds among the surface's own atoms: 36 Ag–Ag. The added atoms have parted a group of 48 of its own atoms from the rest, so which atom came from where is unsure.", "reaction_energies_eV (negative is downhill)": [{"reaction": "1/2 O₂(g) → O(surface)", "mean_from_the_starting_surface": {"r²SCAN+rVV10": -0.49, "RPBE": -0.03, "rev-vdW-DF2": -0.39}, "methods_on_its_sign": "too near zero to tell", "mean_from_24_to_32_in_the_cell": {"r²SCAN+rVV10": -0.3, "RPBE": -0.06, "rev-vdW-DF2": -0.28}}, {"reaction": "O(g) → O(surface)", "mean_from_the_starting_surface": {"r²SCAN+rVV10": -3.33, "RPBE": -2.93, "rev-vdW-DF2": -3.48}, "methods_on_its_sign": "they agree"}, {"reaction": "H₂O(g) → O(surface) + H₂(g)", "mean_from_the_starting_surface": {"r²SCAN+rVV10": 1.99, "RPBE": 2.33, "rev-vdW-DF2": 2.03}, "methods_on_its_sign": "they agree"}], "taking_off_an_atom": {"about": "The energy to take one atom of the surface into the gas, alone or with ligands from within 5 Å. PET-MAD-S ranked up to 12 unlike atoms that have enough within that reach, mostly with only their own and the nearest others, and DFT relaxed what the easiest of those left behind. That had no further search, so each value is an upper bound on its reaction's energy in this cell. A lone atom was taken from a modified site. Bonds and moves are net changes, since a like atom can drop into the hole. Only these products were tried.", "from_this_surface": [{"leaves_as": "Ag(g)", "its_unpaired_electrons_in_r²SCAN+rVV10": 1, "energy_eV": {"r²SCAN+rVV10": 3.39, "RPBE": 1.91, "rev-vdW-DF2": 2.79}, "methods_on_the_sign": "they agree", "bonds_cut": {"Ag–Ag": 5, "Ag–O": 1}, "atoms_tried": 3, "largest_move_of_the_rest_Å": 0.43}, {"leaves_as": "AgO(g)", "its_unpaired_electrons_in_r²SCAN+rVV10": 1, "energy_eV": {"r²SCAN+rVV10": 4.75, "RPBE": 3.57, "rev-vdW-DF2": 4.45}, "methods_on_the_sign": "they agree", "bonds_cut": {"Ag–O": 3, "Ag–Ag": 5}, "net_bonds_gained_by_the_rest": {"Ag–Ag": 8, "Ag–O": 1}, "its_ligands": "It had 1 of its 1 ligand already.", "atoms_tried": 3, "largest_move_of_the_rest_Å": 1.49}], "from_the_starting_surface": [{"leaves_as": "Ag(g)", "its_unpaired_electrons_in_r²SCAN+rVV10": 1, "energy_eV": {"r²SCAN+rVV10": 3.69, "RPBE": 2.36, "rev-vdW-DF2": 3.23}, "methods_on_the_sign": "they agree", "bonds_cut": {"Ag–Ag": 8}, "atoms_tried": 1, "largest_move_of_the_rest_Å": 0.04}]}, "the_modified_layer": {"about": "All in r²SCAN+rVV10, as means over each group. For the surface's own atoms, two numbers are the values before and after the modification. Bonds are judged by distance. A back bond joins two of the starting surface's atoms, other than H and terminal groups, and counts as broken once it's 25% longer or another atom has gone into it. ICOHP (more negative for a stronger covalent bond, and not a bond energy) and the bond order ICOBI come from our DFT code's own, still provisional projection, and compare only between bonds of the same elements. Bader's charges are left out where their basins are in doubt. Löwdin's depend on the projection, and show only trends.", "added_atoms": [{"atoms": "16 O, bonded to 4 Ag, with at least one of those over 0.6 Å above it", "height_over_those_Å": 0.09, "Bader_charge_e": -1.0, "Löwdin_charge_e": -0.96, "O–Ag": {"length_Å": 2.09, "range_Å": [2.05, 2.23], "ICOHP_eV": -2.16, "ICOBI": 0.32}}, {"atoms": "8 O, bonded to 5 Ag, with at least one of those over 0.6 Å above it", "height_over_those_Å": 0.23, "Bader_charge_e": -1.01, "Löwdin_charge_e": -0.99, "O–Ag": {"length_Å": 2.221, "range_Å": [2.03, 2.4], "ICOHP_eV": -1.54, "ICOBI": 0.23}}, {"atoms": "4 O, bonded to 6 Ag, with at least one of those over 0.6 Å above it", "height_over_those_Å": 0.05, "Bader_charge_e": -1.0, "Löwdin_charge_e": -1.01, "O–Ag": {"length_Å": 2.356, "range_Å": [2.22, 2.47], "ICOHP_eV": -1.02, "ICOBI": 0.17}}, {"atoms": "4 O, bonded to 3 Ag", "height_over_those_Å": 1.0, "Bader_charge_e": -0.91, "Löwdin_charge_e": -0.9, "O–Ag": {"length_Å": 2.029, "ICOHP_eV": -2.73, "ICOBI": 0.44}}], "lowest_and_highest_added_atom_over_the_starting_top_Å": [-5.11, 3.85], "mean_distance_to_the_nearest_like_added_atom_Å": {"O": 3.34}, "the_surface's_atoms": [{"atoms": "4 lifted Ag, bonded to 1 O of the added atoms", "rise_Å": 2.71, "Bader_charge_e": [-0.02, 0.38], "change_of_Löwdin_charge_e": 0.39, "back_bonds_an_atom": {"before": 8.0, "kept": 4.0, "broken": 4.0, "new": {"Ag": 1.0}}, "kept_back_bonds": {"to": "Ag", "length_Å": [2.877, 2.891], "ICOHP_eV": [-0.71, -0.57], "ICOBI": [0.115, 0.1]}}, {"atoms": "16 Ag, bonded to 2 O of the added atoms", "rise_Å": 0.47, "Bader_charge_e": [0.01, 0.46], "change_of_Löwdin_charge_e": 0.39, "back_bonds_an_atom": {"before": 12.0, "kept": 9.0, "broken": 3.0, "new": {"Ag": 1.0}}, "kept_back_bonds": {"to": "Ag", "length_Å": [2.883, 3.126], "ICOHP_eV": [-0.59, -0.34], "ICOBI": [0.083, 0.05]}}, {"atoms": "28 lifted Ag, bonded to 2 O of the added atoms", "rise_Å": 2.29, "Bader_charge_e": [0.0, 0.51], "change_of_Löwdin_charge_e": 0.44, "back_bonds_an_atom": {"before": 10.3, "kept": 5.7, "broken": 4.6, "new": {"Ag": 1.3}}, "kept_back_bonds": {"to": "Ag", "length_Å": [2.879, 3.088], "ICOHP_eV": [-0.64, -0.31], "ICOBI": [0.095, 0.046]}}, {"atoms": "16 Ag, bonded to 3 O of the added atoms", "rise_Å": 0.5, "Bader_charge_e": [0.01, 0.5], "change_of_Löwdin_charge_e": 0.42, "back_bonds_an_atom": {"before": 12.0, "kept": 9.5, "broken": 2.5, "new": {"Ag": 1.0}}, "kept_back_bonds": {"to": "Ag", "length_Å": [2.883, 3.119], "ICOHP_eV": [-0.59, -0.32], "ICOBI": [0.084, 0.05]}}], "broken_back_bonds_in_the_cell": 116}, "levels_eV": {"work_function_before_and_after": {"r²SCAN+rVV10": [4.28, 5.54], "RPBE": [4.05, 5.17], "rev-vdW-DF2": [4.53, 5.62]}, "its_change": {"r²SCAN+rVV10": 1.27, "RPBE": 1.12, "rev-vdW-DF2": 1.09}}, "other_structures": {"others_that_r²SCAN+rVV10_relaxed_to_within_0.01_to_0.2_eV_a_cell": 2}, "structure": {"about": "Relaxed in r²SCAN+rVV10, in Cartesian Å, and without its 16 deepest atoms.", "cell": [[11.53, 0.0, 0.0], [0.0, 11.53, 0.0], [0.0, 0.0, 28.0]], "added": ["O 1.43 11.15 13.97", "O 7.20 11.15 13.97", "O 4.32 5.39 13.97", "O 10.08 5.39 13.97", "O 7.20 7.59 12.04", "O 1.43 7.59 12.04", "O 4.31 1.82 12.04", "O 10.08 1.82 12.04", "O 4.32 10.28 11.12", "O 10.08 10.28 11.12", "O 1.44 4.52 11.12", "O 7.20 4.52 11.12", "O 1.44 0.94 9.07", "O 7.20 0.94 9.07", "O 4.32 6.70 9.07", "O 10.08 6.70 9.07", "O 4.32 3.21 8.10", "O 10.09 3.21 8.10", "O 7.20 8.97 8.10", "O 1.44 8.97 8.10", "O 4.32 11.21 5.92", "O 10.09 11.21 5.92", "O 1.44 5.44 5.92", "O 7.21 5.44 5.92", "O 4.32 4.20 5.10", "O 10.09 4.20 5.10", "O 7.21 9.96 5.10", "O 1.44 9.96 5.10", "O 7.21 1.54 5.02", "O 1.44 1.54 5.02", "O 4.32 7.31 5.02", "O 10.09 7.31 5.02"], "others": ["Ag 1.43 9.40 13.00", "Ag 7.20 9.40 13.00", "Ag 4.31 3.63 13.00", "Ag 10.08 3.63 13.00", "Ag 2.84 0.68 12.95", "Ag 5.78 0.68 12.95", "Ag 0.02 0.68 12.95", "Ag 8.61 0.68 12.95", "Ag 2.90 6.44 12.95", "Ag 8.67 6.44 12.95", "Ag 5.73 6.44 12.95", "Ag 11.50 6.44 12.95", "Ag 4.31 8.86 12.84", "Ag 10.08 8.86 12.84", "Ag 1.43 3.10 12.84", "Ag 7.20 3.10 12.84", "Ag 7.20 8.31 10.07", "Ag 1.44 8.31 10.07", "Ag 4.32 2.54 10.06", "Ag 10.08 2.54 10.06", "Ag 5.76 11.29 10.00", "Ag 2.88 11.29 10.00", "Ag 11.52 11.29 10.00", "Ag 8.65 11.29 10.00", "Ag 11.53 5.53 9.99", "Ag 5.76 5.53 9.99", "Ag 2.87 5.53 9.99", "Ag 8.64 5.53 9.99", "Ag 4.32 8.56 9.97", "Ag 1.44 2.79 9.97", "Ag 10.08 8.56 9.97", "Ag 7.20 2.79 9.97", "Ag 5.81 4.31 7.07", "Ag 0.04 4.31 7.07", "Ag 2.92 10.08 7.07", "Ag 8.69 10.08 7.07", "Ag 2.84 4.31 7.07", "Ag 8.60 4.31 7.07", "Ag 5.72 10.08 7.07", "Ag 11.49 10.08 7.07", "Ag 1.44 1.32 7.04", "Ag 7.21 1.32 7.04", "Ag 4.32 7.09 7.04", "Ag 10.09 7.09 7.04", "Ag 4.32 1.44 7.00", "Ag 10.09 1.44 7.00", "Ag 7.20 7.21 7.00", "Ag 1.44 7.21 7.00", "Ag 2.88 2.88 4.04", "Ag 2.88 5.77 4.04", "Ag 2.88 8.65 4.04", "Ag 2.88 0.00 4.04", "Ag 5.77 2.88 4.04", "Ag 5.77 5.77 4.04", "Ag 5.77 8.65 4.04", "Ag 5.77 0.00 4.04", "Ag 8.65 2.88 4.04", "Ag 8.65 5.77 4.04", "Ag 8.65 8.65 4.04", "Ag 8.65 0.00 4.04", "Ag 0.00 2.88 4.04", "Ag 0.00 5.77 4.04", "Ag 0.00 8.65 4.04", "Ag 0.00 0.00 4.04"]}, "notes_on_the_results": {"doubts": ["An added atom is bonded to a held one, so the slab is thin for this layer."]}, "run_times": ["r²SCAN+rVV10 relaxation of the starting surface in our DFT code, with other functionals' single points (80 atoms): 1,541 s on 16 vCPUs (AMD EPYC).", "r²SCAN+rVV10 relaxations of a gas in our DFT code, with other functionals' single points, 6 runs (1 to 3 atoms): 29 to 800 s each on 8 vCPUs (AMD EPYC, Intel Xeon).", "relaxations with the treatment undone, on the learned potential PET-MAD-S (1.6): 25 s on 32 vCPUs (AMD EPYC 9755).", "r²SCAN+rVV10 relaxations of the surfaces that products leave behind, in our DFT code, with other functionals' single points, 2 runs (79 to 110 atoms): 731 to 6,543 s each on 32 vCPUs (AMD EPYC, AMD EPYC 9755).", "basin hopping on the learned potentials PET-MAD-XS and PET-MAD-S (1.6), 2 runs (112 atoms): 2,168 to 2,512 s each on 16 vCPUs (AMD EPYC).", "random changes to structures, with no calculation: 8 s on 4 vCPUs (AMD EPYC).", "relaxations with a learned potential, and not DFT, 2 runs (112 atoms): 1 to 14 s each on one shared H100.", "r²SCAN+rVV10 relaxations of a coverage's candidates in our DFT code, with other functionals' single points (112 atoms): 4,589 s on 32 vCPUs (AMD EPYC)."]}